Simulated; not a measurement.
{"what": "The least recoil energy that knocks Hf off a surface, as in sputtering and in the ion step of plasma atomic layer etching", "surface": "bare monoclinic HfO₂(-111), then modified (O replaced by 2 F: 4 in the cell, or 3.1 per nm²)", "kick": "It's given to the Hf atom, along the outward normal.", "series": "Other records change the material, its ending, the modifier, its coverage, the kicked atoms or the angle.", "method": "Born–Oppenheimer molecular dynamics in plane-wave PAW DFT, with r²SCAN in VASP, a cutoff of 400 eV and no dipole correction. It has Γ alone, Gaussian smearing of 0.08 eV, whose free energy it follows, and the PAW files F, Hf_pv and O.", "search": "The kicked atoms are given one common velocity, and the rest start still, at 0 K. Velocity Verlet moves them on VASP's forces, with no thermostat and a time step that keeps each move under about 0.1 Å. As bonds stretch, the electrons are solved again from spin-polarised starts, and a lower state is taken. A trial near the threshold then goes back to about where that state became the lower. The energy that it still gains is added to the outward motion of the kicked atoms and their ligands. A trial ends once the leading atom has turned back, or has come clear, with whatever it carries, by 2.5 Å more than the covalent radii's sum and at least 4 Å, or by 0.8 Å less once it's over the whole slab and pulled by under 0.2 eV/Å. One that does neither in 1.6 ps or 700 steps, or that nears the slab's next image, counts as not leaving. One that is clear counts as leaving if it has energy to spare. That is its kinetic energy along the normal, less the binding that remains and the numerical drift of the total energy, of which a hot molecule, or one with atoms that weren't kicked, is charged only its rise's share. The binding comes from the slab and the fragment calculated apart, each neutral and as it stands. Kicks are tried until one that takes it off and one that doesn't lie within 6%. That assumes that a stronger kick never does less, which can fail where the atom runs into others or can take them with it. Where that seemed likely, a weaker kick was tried too.", "limits": "This is one site and one direction, and counts only the first flight. What leaves is taken to be neutral, and the electrons stay in their lowest state that was found. Their total spin is free to change, which a real flight may be too quick for, and would then cost more. There are no vibrations, which would spread the threshold, and no spin–orbit coupling, which would lower it for a heavy open-shell atom. It isn't the ion energy at which sputtering begins, since an ion passes on only part of its energy, and that has to be turned outwards.", "check_against_measurements": "Three thresholds in r²SCAN were checked against electron-beam damage. A threshold's largest part is the energy to free an atom, which was checked by 24 elements' cohesive energies, without zero-point or spin–orbit terms. In r²SCAN those are a mean of 0.36 eV (6%) off, and the differences between elements 0.51 eV (25%), of which 94% have the right sign. The three thresholds meet the marks that were set beforehand, and those differences miss theirs, of 20%. Neither check has a surface of this sort, so it's unchecked.", "slab": "Hf₃₆F₈O₆₈, over 131 Å². The slab was cut from the bulk crystal, with 3 trilayers, of which the lowest is held. Its back is bare and relaxed. The modified layer is the lowest, in r²SCAN+rVV10 in our DFT code, of those that learned potentials proposed after 8,748 trial structures. A plasma leaves a layer that is less ordered, and often thicker. Its lattice is r²SCAN+rVV10's, from our DFT code. Its free atoms were relaxed in r²SCAN in VASP, to a largest force of 0.03 eV/Å.", "threshold_in_r²SCAN": {"eV": 23.1, "between_eV": [22.43, 23.71], "found": "as the middle of those two kicks, to within 2.8%", "the_Hf_leaves_just_above_it_as": "HfF₂O"}, "the_kicked_atoms": {"about": "In r²SCAN, before the kick. Bonds are judged by distance, up to 1.25 times the covalent radii's sum, but none is counted between a compound's cations, and only one for an H on a non-metal. Bader's charges scatter by about 0.1 e between like atoms.", "kicked_mass_Da": 178.5, "depth_of_the_Hf_under_the_highest_atom_Å": 1.78, "bonds_to_the_rest_Å": {"Hf–O": [2.03, 2.04, 2.09, 2.14], "Hf–F": [2.1, 2.21, 2.34]}, "in_the_way": "Going straight, a kicked Hf would pass 2.03 Å from F 107. They're 2.34 Å apart at rest, and their covalent radii sum to 2.32. That atom is carried off too.", "Bader_charges_e": {"the_kicked_Hf": 2.7, "mean_of_the_atoms_that_hold_it": {"F": -0.76, "O": -1.29}}, "the_slab's_gap_on_these_k_points_eV": 4.55}, "frozen_removal_energy": {"about": "The energy to take the kicked atoms far away with every atom frozen, theirs and the slab's, as single points on the r²SCAN structure. The slab and the free atoms are each neutral, and each the lowest that a few starting spins led to. The other methods start from r²SCAN's electronic states, and only rVV10 has long-range dispersion. Nothing relaxes, so it's more than a desorption energy.", "eV": {"r²SCAN": 26.1, "r²SCAN+rVV10": 26.44, "PBEsol": 25.84, "RPBE": 23.42, "HSE06": 26.23}, "the_methods": "agree that it costs energy", "spread_eV": 3.02, "spread_%_of_r²SCAN's": 11.6, "moments_in_r²SCAN_μB": {"free Hf": 2, "the slab that is left": 3.96}}, "trials_in_r²SCAN": [{"kick_eV": 22.43, "outcome": "the Hf turned back", "after_fs": 397, "steps_calculated": 191, "highest_rise_Å": 3.86, "drift_of_the_total_energy_%_of_the_kick": 3.8}, {"kick_eV": 23.71, "outcome": "HfF₂O leaves", "after_fs": 302, "steps_calculated": 164, "highest_rise_Å": 5.14, "binding_that_remains_eV": 0.1, "spare_eV": 0.28, "drift_of_the_total_energy_%_of_the_kick": 3.0}, {"kick_eV": 28.75, "outcome": "HfF₂O leaves", "after_fs": 151, "steps_calculated": 91, "highest_rise_Å": 4.82, "kinetic_energy_along_the_normal_eV": 6.65, "binding_that_remains_eV": 0.2, "spare_eV": 6.26, "drift_of_the_total_energy_%_of_the_kick": 1.1}, {"kick_eV": 36.85, "outcome": "HfF₂O leaves", "after_fs": 122, "steps_calculated": 76, "highest_rise_Å": 5.17, "kinetic_energy_along_the_normal_eV": 15.28, "binding_that_remains_eV": 0.15, "spare_eV": 15.01, "gained_by_changes_of_spin_state_eV": 0.03, "drift_of_the_total_energy_%_of_the_kick": 0.4}], "the_slowest_flight_that_left": {"about": "In r²SCAN, after the kick of 23.71 eV. The rise, the kinetic energy and the pull are along the normal, for the centre of mass of the kicked atoms with any ligands that hung on them, less any that have broken away. Their moment is that within the PAW spheres, which hold only part of it.", "columns": ["fs", "rise_Å", "kinetic_energy_eV", "the_cell's_potential_energy_eV", "pull_back_eV_per_Å", "moment_μB"], "rows": [[10.21, 0.51, 21.78, 1.85, 6.67, 0.0], [21.79, 1.05, 17.82, 4.85, 7.54, 0.0], [34.71, 1.58, 13.87, 7.18, 7.41, 0.0], [46.87, 2.02, 10.54, 9.44, 7.74, 0.0], [63.83, 2.53, 6.64, 12.14, 7.14, 0.0], [85.08, 3.02, 3.47, 13.5, 6.29, 0.0], [120.14, 3.5, 0.89, 14.57, 0.24, 0.0], [169.47, 4.01, 1.09, 14.76, -1.16, 0.0], [212.8, 4.51, 1.8, 15.02, 0.28, 0.0], [254.72, 5.01, 0.71, 14.64, 5.56, 0.0]], "hardest_pull_eV_per_Å": 7.75, "at_a_rise_of_Å": 2.11, "as_HfF₂O_comes_clear": {"angle_from_the_normal_deg": 60, "kinetic_energy_of_its_sideways_motion_eV": 1.89, "kinetic_energy_of_its_rotation_and_vibration_eV": 3.98, "kinetic_energy_of_the_slab_eV": 3.52, "largest_move_of_an_atom_of_the_slab_Å": 1.06}}, "least_energy_of_a_particle_that_could_give_the_kick": {"about": "By the kinematics of one elastic head-on collision, from the r²SCAN threshold. They hold only for one direct hit from behind the atom, as by an electron that has crossed a thin foil, and aren't thresholds for a plasma's ions.", "an_ion_eV": {"He": 269.0, "Ne": 63.2, "Ar": 38.6, "Kr": 26.5, "Xe": 23.6}, "an_electron_keV": 965.0}, "tests_of_the_method": {"The frozen removal energy in r²SCAN on a shifted 2×2 mesh": {"eV": 26.12, "difference_eV": 0.02, "difference_%": 0.1}}, "structure": {"about": "In Å, with atoms counted from 0.", "cell": [[11.87, 0.0, 0.0], [-4.945, 11.033, 0.0], [0.0, 0.0, 23.6]], "symbols": ["O", "O", "O", "O", "O", "O", "O", "O", "O", "Hf", "Hf", "Hf", "O", "O", "O", "Hf", "Hf", "Hf", "Hf", "Hf", "Hf", "O", "O", "O", "Hf", "Hf", "Hf", "O", "O", "O", "O", "O", "O", "O", "O", "O", "O", "O", "O", "O", "O", "O", "O", "O", "O", "Hf", "Hf", "Hf", "O", "O", "O", "Hf", "Hf", "Hf", "Hf", "Hf", "Hf", "O", "O", "O", "Hf", "Hf", "Hf", "O", "O", "O", "O", "O", "O", "O", "O", "O", "O", "O", "O", "O", "O", "O", "O", "O", "O", "Hf", "Hf", "Hf", "O", "O", "O", "Hf", "Hf", "Hf", "Hf", "Hf", "Hf", "O", "O", "O", "Hf", "Hf", "Hf", "O", "O", "O", "O", "O", "F", "F", "F", "F", "F", "F", "F", "F"], "positions": [[-3.286, 10.529, 2.0], [2.319, 6.852, 2.0], [7.924, 3.174, 2.0], [4.985, 4.093, 2.448], [10.59, 0.416, 2.448], [-0.62, 7.771, 2.448], [4.385, 0.5, 2.553], [5.045, 7.855, 2.553], [-1.22, 4.177, 2.553], [-1.768, 9.662, 2.904], [3.837, 5.984, 2.904], [9.442, 2.306, 2.904], [2.559, 4.306, 2.949], [8.164, 0.628, 2.949], [-3.046, 7.983, 2.949], [3.79, 2.556, 3.16], [4.451, 9.911, 3.16], [-1.815, 6.234, 3.16], [0.645, 3.773, 3.445], [6.25, 0.095, 3.445], [6.91, 7.45, 3.445], [1.771, 1.988, 3.136], [2.431, 9.343, 3.136], [8.036, 5.665, 3.136], [0.579, 0.316, 3.425], [1.239, 7.671, 3.425], [6.844, 3.994, 3.425], [5.826, 2.098, 3.943], [6.486, 9.454, 3.943], [0.221, 5.776, 3.943], [0.09, 9.564, 4.154], [5.695, 5.886, 4.154], [-0.571, 2.208, 4.154], [-2.697, 10.416, 4.492], [2.908, 6.738, 4.492], [8.513, 3.06, 4.492], [3.741, 2.903, 5.126], [4.389, 10.263, 5.135], [-1.868, 6.595, 5.108], [1.038, 3.831, 5.483], [6.66, 0.176, 5.514], [7.294, 7.534, 5.493], [0.233, 0.283, 5.734], [0.9, 7.649, 5.73], [6.5, 3.941, 5.73], [5.496, 2.02, 6.026], [6.13, 9.389, 6.055], [-0.102, 5.701, 6.014], [4.22, 0.432, 6.16], [4.868, 7.768, 6.181], [-1.387, 4.107, 6.159], [0.375, 9.631, 6.292], [5.973, 5.932, 6.247], [-0.289, 2.261, 6.281], [-2.678, 10.877, 6.456], [2.917, 7.17, 6.479], [8.546, 3.512, 6.451], [-1.549, 9.044, 6.556], [4.058, 5.344, 6.563], [9.654, 1.679, 6.559], [2.759, 3.795, 6.742], [8.421, 0.083, 6.802], [-2.837, 7.484, 6.711], [1.782, 1.835, 7.064], [2.429, 9.178, 7.103], [8.047, 5.514, 7.011], [1.622, 5.593, 7.214], [7.244, 1.924, 7.315], [-3.961, 9.299, 7.267], [4.499, 2.867, 7.605], [5.12, 10.166, 7.628], [-1.129, 6.546, 7.563], [0.43, 10.172, 8.314], [6.082, 6.45, 8.255], [-0.174, 2.824, 8.272], [-2.296, 10.957, 8.535], [3.26, 7.177, 8.587], [8.899, 3.636, 8.538], [2.446, 3.724, 8.854], [8.036, 0.007, 8.97], [-3.177, 7.377, 8.806], [1.475, 1.719, 9.175], [2.146, 9.082, 9.192], [7.798, 5.42, 9.129], [0.24, 0.125, 9.343], [0.889, 7.505, 9.374], [6.511, 3.837, 9.397], [2.03, 5.686, 9.514], [7.585, 2.035, 9.408], [-3.525, 9.4, 9.425], [4.513, 3.253, 9.54], [5.23, 10.448, 9.748], [-1.083, 6.913, 9.493], [5.731, 1.486, 9.939], [6.454, 8.754, 9.905], [0.059, 5.103, 9.747], [-0.689, 10.849, 9.853], [5.02, 7.115, 9.771], [-1.293, 3.589, 9.79], [-1.475, 8.862, 9.94], [4.145, 5.246, 10.064], [3.284, 1.724, 10.186], [3.929, 8.862, 10.205], [-2.336, 5.406, 10.226], [2.048, 6.114, 11.392], [5.118, 11.035, 11.57], [6.683, 6.212, 10.734], [8.675, 2.889, 10.961], [0.264, 2.545, 10.746], [4.915, 12.558, 9.472], [-2.762, 10.545, 11.006], [0.999, 9.914, 10.771]], "held_atoms": [0, 1, 2, 3, 4, 5, 6, 7, 8, 9, 10, 11, 12, 13, 14, 15, 16, 17, 18, 19, 20, 21, 22, 23, 24, 25, 26, 27, 28, 29, 30, 31, 32, 33, 34, 35], "kicked_atoms": [98], "direction_of_the_kick": [0, 0, 1], "moves_of_over_0.2_Å_by_the_end_of_the_trial_at_23.71_eV": {"Hf 56": [-0.05, -0.09, 0.2], "O 63": [0.18, -0.12, -0.05], "O 67": [-0.15, -0.19, 0.04], "O 68": [0.01, -0.31, 0.23], "O 73": [-0.09, -0.28, 0.25], "O 74": [-0.01, -0.45, 0.1], "O 77": [-0.48, -0.08, 0.15], "O 78": [-0.15, -0.12, 0.15], "O 80": [0.26, -0.74, 0.68], "Hf 83": [-0.29, -0.2, 0.18], "O 84": [0.09, -0.13, 0.21], "O 86": [-0.17, -0.19, 0.58], "Hf 87": [-0.12, -0.06, 0.33], "Hf 88": [-0.22, -0.15, 0.02], "Hf 89": [-0.12, -0.12, 0.34], "Hf 90": [-0.2, -0.18, 0.21], "Hf 92": [0.15, -0.28, -0.01], "O 93": [-0.17, -0.21, 0.05], "O 94": [-0.16, -0.22, 0.19], "O 95": [0.13, -0.05, 0.62], "Hf 96": [-0.11, -0.16, 0.07], "Hf 97": [-0.26, -0.04, 0.41], "Hf 98": [-0.15, 3.0, 5.14], "O 99": [-0.11, -0.2, -0.22], "O 100": [-0.17, -0.13, 0.12], "O 101": [-0.16, -0.19, 0.21], "O 102": [-0.07, 0.1, 0.17], "O 103": [0.14, -0.06, 5.78], "F 104": [0.72, 0.58, -0.01], "F 105": [0.43, -0.02, 0.05], "F 106": [-0.17, -0.17, 0.26], "F 107": [1.14, 3.25, 2.37], "F 108": [-0.07, 3.39, 4.68], "F 109": [-0.65, 0.09, 0.83], "F 110": [0.05, -0.41, 0.33]}}, "run_times": ["r²SCAN relaxation in VASP (112 atoms): 1,194 s on 32 vCPUs (AMD EPYC).", "single point in VASP (r²SCAN), 7 runs (108 to 112 atoms): 112 to 2,889 s each on 32 vCPUs (AMD EPYC, Intel Xeon).", "single points of a free atom or molecule in VASP, in several spin states (r²SCAN), 4 runs (1 to 4 atoms): 141 to 712 s each on 16 vCPUs (AMD EPYC, Intel Xeon).", "a leg of a r²SCAN trajectory in VASP, 15 runs (112 atoms): 784 to 4,926 s each on 32 vCPUs (AMD EPYC, Intel Xeon).", "single points in VASP (r²SCAN, r²SCAN+rVV10, PBEsol, RPBE), 2 runs (111 to 112 atoms): 199 to 1,501 s each on 32 vCPUs (AMD EPYC).", "single points of a free atom or molecule in VASP, in several spin states (r²SCAN, r²SCAN+rVV10, PBEsol, RPBE) (1 atoms): 642 s on 16 vCPUs (AMD EPYC).", "r²SCAN single point in VASP, with Bader's charges by critic2 (112 atoms): 218 s on 32 vCPUs (AMD EPYC).", "single points in VASP (r²SCAN, HSE06), 2 runs (111 to 112 atoms): 929 to 7,593 s each on 32 vCPUs (AMD EPYC).", "single points of a free atom or molecule in VASP, in several spin states (r²SCAN, HSE06) (1 atoms): 798 s on 16 vCPUs (Intel Xeon)."]}